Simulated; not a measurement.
{"formula": "La2YRh4Sn3", "space_group": "P-4m2", "property": "Mössbauer parameters", "of": {"nucleus": "119Sn"}, "method": {"name": "r²SCAN", "program": "dft", "known_error": "In our tests its isomer shifts missed 27 measured ones by 0.12 mm/s on average, and its splittings were typically a quarter off, and too large for tin(II)."}, "notes": ["The parameters are for atoms at rest. Velocities are for the γ ray of 23.87 keV. The splitting has the sign of eQVzz, for the excited level's tabulated quadrupole moment Q of −132 mb (Stone, IAEA, INDC(NDS)-0833, 2021). A site's number counts its element's sites in the structure's order.", "The isomer shift is against CaSnO₃ or SnO₂, from the density at the nucleus by a straight line that is fitted to the measured shifts of 27 sites. How well it ranks similar crystals hasn't been tested.", "Spin–orbit coupling is left out, which can move the gradients at and beside Sn. In our tests it moved some heavy elements' by next to nothing, and Bi's in Bi₂Se₃ by over half."], "structure": {"cell": {"a": 4.444, "c": 11.369}, "sites": [["La", "2g", 0, 0.5, 0.2656], ["Y", "1a", 0, 0, 0], ["Rh", "1c", 0.5, 0.5, 0.5], ["Rh", "1d", 0, 0, 0.5], ["Rh", "2g", 0, 0.5, 0.8531], ["Sn", "1b", 0.5, 0.5, 0], ["Sn", "2g", 0, 0.5, 0.6235]], "relaxed_in": "r²SCAN", "starting_structure": "a calculated one from the Alexandria database"}, "values": {"sites": {"Sn1": {"isomer_shift_mm_per_s": 1.63, "quadrupole_splitting_mm_per_s": -0.37, "Vzz_1e21_V_per_m2": 4.41, "asymmetry": 0, "Vzz_axis": "along c"}, "Sn2": {"isomer_shift_mm_per_s": 1.67, "quadrupole_splitting_mm_per_s": 0.54, "Vzz_1e21_V_per_m2": -6.46, "asymmetry": 0.19, "Vzz_axis": "along c (towards a neighbouring Rh)"}}, "mean_isomer_shift_mm_per_s": 1.66}, "ground_state": {"method": "r²SCAN", "program": "dft", "energy_above_hull_meV_per_atom": 52, "magnetic_order": "none"}, "notes_on_the_results": {"notes": ["By Löwdin's projections, Sn1's valence shell holds 1.32 s and 2.99 p electrons, of which the p orbital along the axis of Vzz holds 0.99 electrons, and the two across it 1.00 each on average; Sn2's valence shell holds 1.33 s and 2.83 p electrons, of which the p orbital along the axis of Vzz holds 0.98 electrons, and the two across it 0.92 each on average. These counts move charge from anions to cations, so they compare only between sites with like neighbours, and to about 0.03 electron. In our tests an imbalance of under 0.2 electron followed the gradient poorly. In a few test crystals an s electron was worth about +3.6 mm/s of shift, and a p electron −0.4."]}, "run_times": {"this_property": ["r²SCAN single point with electric field gradients (10 atoms, 1,690 k-points): 43 s on 16 vCPUs (Intel Xeon).", "r²SCAN single point with electric field gradients (10 atoms, 784 k-points): 71 s on 4 vCPUs (Intel Xeon).", "r²SCAN single point (10 atoms, 384 k-points): 50 s on 4 vCPUs (AMD EPYC).", "Together these used 20 vCPU-minutes."]}}